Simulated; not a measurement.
{"formula": "K2AlF6", "space_group": "P-3m1", "property": "band gap", "method": {"name": "HSE06, without phonons or spin–orbit coupling", "program": "The DFT code, with its own PAW data", "known_error": "We have no test on such magnets, and in our tests on 44 magnetic insulators of 3d metals HSE06 missed the measured gap by 0.7 eV on average."}, "notes": ["The remaining notes are on the crystal's structure and ground state.", "r²SCAN can give a metal moments that are too large, or that the real one lacks, and can choose the wrong order."], "caution": "The crystal's structure or ground state is in some doubt; see the notes after the results.", "values": {"band_gap_eV": 0.62, "gap_type": null, "least_direct_gap_eV": null, "sizes_of_the_largest_moments_within_atomic_spheres_μB": {"F": 0.19}}, "structure": {"cell": {"a": 5.579, "c": 4.579}, "sites": [["K", "2d", "1/3", "2/3", 0.3027], ["Al", "1a", 0, 0, 0], ["F", "6i", 0.1537, 0.8463, 0.7788]], "relaxed_in": "r²SCAN", "starting_structure": "a calculated one from the Alexandria database"}, "ground_state": {"method": "r²SCAN", "program": "dft", "energy_above_hull_meV_per_atom": 62, "band_gap_eV": 0.0, "magnetic_order": "ferromagnetic", "kind_of_order_is_decided_in_this_method": false}, "notes_on_the_results": {"notes": ["By itself the majority spin has a gap of 10.36 eV, and the minority spin one of 0.62.", "The band edges were sought over the whole zone, but the least direct gap wasn't.", "HSE06's state is the lowest that the DFT code found in a search among other orbitals, spin states and valences, in the ground state's cell and magnetic order.", "It lies 18 meV per atom below the state that HSE06 reaches without a search, which has no gap.", "Its electrons have less symmetry than the structure, which wasn't relaxed in that state.", "A distortion would probably widen the gap.", "The search can miss a lower state, and doesn't try orders of the charges or orbitals that need a larger cell.", "The gap is from a k-mesh of 150 points, and changes by under 1% on one of 392.", "The structure was relaxed as a metal's, since r²SCAN leaves it no gap.", "The remaining notes are on the crystal's structure and ground state.", "The magnetic order is undecided, since the lowest states are too close to rank with confidence.", "The crystal's carriers and moments are those of holes in its anions' p bands. A functional without exact exchange spreads such holes too far, and so can a hybrid on the same symmetric structure. A real crystal would probably trap them, on single anions or in bonds between two, and not be a magnetic metal."]}, "run_times": {"this_property": ["HSE06 single point (9 atoms, 150 k-points, spin-polarised): 27 s on 16 vCPUs (Intel Xeon).", "HSE06 search for a lower state of the electrons (9 atoms, 150 k-points, spin-polarised): 5.0 min on 16 vCPUs (Intel Xeon).", "HSE06 single point with a search for the band edges (9 atoms, 150 k-points, spin-polarised): 30 s on 16 vCPUs (Intel Xeon).", "HSE06 single point with a search for the band edges, on a denser k-mesh (9 atoms, 392 k-points, spin-polarised): 74 s on 16 vCPUs (Intel Xeon).", "Together these used 1.9 vCPU-hours."]}}